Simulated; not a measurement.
{"title": "Diffusion of Zn through Hf, by vacancies", "series": ["Guests in Hf, on the host's site", "Zn in elemental metals, on the host's site"], "method": "Plane-wave PAW DFT in our DFT code, in a neutral periodic cell of the ideal crystal, of fixed size, at 0 K, with no zero-point energy or spin–orbit coupling. The learned potential PET-MAD-S 1.6 proposed starting structures, and gives none of the values. r²SCAN relaxed them with quicker settings: a 2×2×2 k-mesh, a smearing of 0.2 eV, coarser grids, larger cores for a host's late metals, and plane waves that fade out around 390 eV. r²SCAN's energies are single points at those structures, on a 5×5×5 mesh (interpolated from a coarser one) with that cutoff at 390 eV and a search for lower electronic and magnetic states, and are extrapolated from a smearing of 0.1 eV to none. PBEsol, RPBE and optB86b-vdW gave single points on the coarse mesh, with spin only where r²SCAN has moments and with those structures stretched to each one's own lattice, and take r²SCAN's correction for the mesh. As a second code, VASP repeated r²SCAN's single points on the coarse mesh, at 600 eV and with its own PAW datasets, and takes the same correction. It's left out where its run seems to have lost the guest's moment, or didn't converge.", "search": "The potential found 7 forms and tried 37 paths between them. r²SCAN then made 8 relaxations, screened the saddles that could matter by single points, and made 9 climbing-image elastic bands, from bent starts. No saddle's vibrations were calculated. The search allows one vacancy, within 5.7 Å of the guest, and at most one host atom on a wrong site, so it leaves out clusters of vacancies. This is diffusion through the perfect lattice, while in a real film grain boundaries are often much faster.", "definitions": "The migration barrier is the highest saddle of the lowest path found on which the guest can travel without end, over the defect's lowest form. The pair has to travel as a whole, so the vacancy must also get round the guest, or leave it and come back. A binding energy is positive where the two attract. The activation energies are the highest saddle over the lone guest on its site, with and without the cost of making the vacancy, and hold at low temperature while few guests are paired. But where a vacancy costs less than the binding energy, most guests on these sites are paired in equilibrium, so the one with equilibrium vacancies counts from the pair, and equals the migration barrier. Clusters aren't allowed for. A guest that prefers another sort of site has to pay that difference too. A removed host atom joins the host. A relaxation volume is by how much the defect would swell the crystal at a fixed shape (which the bulk modulus also assumes), and directions are on the conventional cell's three axes.", "known_errors": "Against measurements, the main method's activation energies were 7% off on average (0.23 eV, and at worst 32% too low, for Pt in Pt) for self-diffusion in 9 metals, and 6% off on average (0.22 eV, and at worst 17% too high, for Al in Zr) for 14 solutes in Ni, W, Ti and Zr. Differences between guests in one host were off by 0.28 eV, which is 74% of their mean size, and 10 of the 11 over 0.3 eV had the right sign. That misses our mark for the differences. The barrier wasn't checked apart from the other terms. In tests, a final mesh 1.6 times as dense moved 9 barriers by 0.01 eV on average (0.4% of their size, and 0.03 eV at most), and 21 vacancies' formation energies by 0.03 eV on average (1.4% of their size, and 0.13 eV at most). Cells of twice the size moved 14 barriers by 0.09 eV on average (3.0% of their size, and 0.39 eV at most), and 12 vacancies' formation energies by 0.07 eV on average (2.3% of their size, and 0.29 eV at most). VASP in our DFT code's place moved 7 barriers by 0.01 eV on average (0.3% of their size, and 0.02 eV at most), and 4 vacancies' formation energies by 0.01 eV on average (0.3% of their size, and 0.02 eV at most). The search can miss a lower path or form. Of 53 routes that a test searched again, twice as hard and with other potentials, 4 ended with a saddle or a resting form over 0.1 eV lower, and 2 with one that much higher, by up to 23% of the barrier. Binding energies are less sure in proportion. The denser mesh moved 7 of them by 0.03 eV on average (9% of their size, and 0.06 eV at most), and the larger cells moved 10 by 0.04 eV (10%, and 0.14 eV at most).", "host": {"name": "Hf", "structure": "hexagonal close-packed", "space_group": "P6_3/mmc (194)", "r²SCAN lattice constants, Å": [3.199, 3.199, 5.047], "r²SCAN bulk modulus, GPa": 110, "supercell": "96 sites, at least 12.79 Å from their images"}, "values": {"migration barrier, eV": {"r²SCAN": 0.9, "PBEsol": 0.8, "RPBE": 0.84, "optB86b-vdW": 0.81, "r²SCAN in VASP": 0.91}, "vacancy's formation energy, eV": {"r²SCAN": 2.52, "PBEsol": 2.35, "RPBE": 2.24, "optB86b-vdW": 2.32, "r²SCAN in VASP": 2.57}, "activation energy with equilibrium vacancies, eV": {"r²SCAN": 3.38, "PBEsol": 3.14, "RPBE": 3.05, "optB86b-vdW": 3.11, "r²SCAN in VASP": 3.44}, "binding energy of the lowest pair, eV": {"r²SCAN": 0.04, "PBEsol": 0.02, "RPBE": 0.03, "optB86b-vdW": 0.02, "r²SCAN in VASP": 0.04}, "activation energy at a fixed concentration of vacancies, eV": {"r²SCAN": 0.86, "PBEsol": 0.78, "RPBE": 0.8, "optB86b-vdW": 0.79, "r²SCAN in VASP": 0.86}, "r²SCAN binding energy of a pair 5.5 Å apart, partly with the quicker settings, eV": -0.04, "the path's highest hop that moves the guest": {"in which": "the guest moves 3.31 Å", "its top over the lowest pair, eV": {"r²SCAN": 0.82, "PBEsol": 0.79, "RPBE": 0.69, "optB86b-vdW": 0.73, "r²SCAN in VASP": 0.81}}, "directions": "That barrier is for travel within the (0 0 1) plane or any equivalent. A vacancy that goes further than 5.7 Å from the guest wasn't tried, and might open more directions at that barrier.", "migration barrier in all three dimensions (an upper bound), eV": {"r²SCAN": 1.01, "PBEsol": 0.95, "RPBE": 0.85, "optB86b-vdW": 0.89, "r²SCAN in VASP": 1.01}, "agreement": "r²SCAN, PBEsol, RPBE and optB86b-vdW put the migration barrier from 0.80 to 0.90 eV, a spread of 11% of r²SCAN's value."}, "rates": {"about": "Each is log₁₀ of a rate in s⁻¹, as ν exp(−E/kT) with that functional's energy. ν is 1.6 THz, the frequency in a sine-shaped well of the limiting hop's r²SCAN height, length and mass. That leaves out the entropy and the number of equivalent hops, which can add two or more decades, and an error of 0.1 eV is 0.75 decades at 400 °C.", "one pair's passages over the highest saddle": {"100 °C": {"r²SCAN": 0.0, "PBEsol": 1.4, "RPBE": 0.9, "optB86b-vdW": 1.2}, "400 °C": {"r²SCAN": 5.5, "PBEsol": 6.2, "RPBE": 6.0, "optB86b-vdW": 6.1}, "800 °C": {"r²SCAN": 8.0, "PBEsol": 8.4, "RPBE": 8.3, "optB86b-vdW": 8.4}}, "one guest atom's, with equilibrium vacancies": {"100 °C": {"r²SCAN": -33.5, "PBEsol": -30.2, "RPBE": -28.9, "optB86b-vdW": -29.8}, "400 °C": {"r²SCAN": -13.1, "PBEsol": -11.3, "RPBE": -10.6, "optB86b-vdW": -11.1}, "800 °C": {"r²SCAN": -3.7, "PBEsol": -2.5, "RPBE": -2.1, "optB86b-vdW": -2.4}}}, "the lowest form, in r²SCAN": {"form": "The guest is on a site of Hf, 0.03 Å from its centre. Empty site: Hf (3.2 Å from the guest).", "guest's nearest atoms' distances, Å": {"Hf": [3.04, 3.07, 3.07, 3.08, 3.08, 3.12, 3.12, 3.14, 3.14, 3.19, 3.19]}, "guest's moment, μB": 0.01, "relaxation volume, Å³": -15.8, "atoms around the guest (x y z from it, Å)": "Hf 1.60 -0.93 -2.41; Hf 0.10 1.78 2.50; Hf -1.49 -0.97 2.50; Hf 0.02 1.82 -2.48; Hf -1.56 -0.93 -2.48; Hf 3.12 0.03 0.09; Hf 1.53 -2.72 0.09; Hf -1.59 2.71 0.04; Hf -3.14 0.02 0.04; Hf 1.63 2.74 0.00; Hf -1.56 -2.78 0.00"}, "the highest saddle, in r²SCAN": {"on a hop in which": "an atom of Hf moves 3.01 Å", "that atom's nearest atoms' distances, Å": {"Zn": [2.78], "Hf": [2.91, 2.93, 3.09, 3.29, 3.33]}, "guest's nearest atoms' distances, Å": {"Hf": [2.78, 2.95, 2.96, 2.97, 3.0, 3.02, 3.08, 3.13, 3.17, 3.19, 3.47]}, "guest's moment, μB": 0.0, "relaxation volume, Å³": -17.1, "atoms around the guest (x y z from it, Å)": "Hf 2.39 -0.44 1.34; Hf -1.34 -1.00 -2.42; Hf -1.19 -0.97 2.53; Hf -2.97 -0.03 0.10; Hf 0.24 1.75 -2.43; Hf -1.38 2.68 0.10; Hf 1.83 -0.97 -2.29; Hf -1.32 -2.83 0.08; Hf 0.32 1.78 2.61; Hf 1.83 2.61 0.12; Hf 1.78 -2.97 0.02"}, "path": {"about": "Energies here are r²SCAN's with the quicker settings, over form A, which is the lowest with the final ones. These hops can be repeated without end, and each round advances the guest by 2.77 Å along [1 2 0] on average.", "forms": {"A": {"energy, eV": 0.0, "form": "The guest is on a site of Hf, 0.03 Å from its centre. Empty site: Hf (3.2 Å from the guest)."}, "B": {"energy, eV": 0.08, "form": "The guest is on a site of Hf, 0.09 Å from its centre. Empty site: Hf (3.3 Å from the guest)."}}, "hops": [{"from": "A", "to": "B", "in which": "an atom of Hf moves 3.01 Å", "top, eV": 0.88}, {"from": "B", "to": "B", "in which": "the guest moves 3.31 Å", "top, eV": 0.83}, {"from": "B", "to": "B", "in which": "an atom of Hf moves 2.96 Å", "top, eV": 0.66}, {"from": "B", "to": "A", "in which": "an atom of Hf moves 3.01 Å", "top, eV": 0.88}]}, "run_times": ["r²SCAN relaxation of the perfect supercell, in our DFT code (96 atoms): 105 s on 16 vCPUs (AMD EPYC).", "r²SCAN single points at the full cutoff, on the fine mesh with a search for lower electronic states, and on the coarse mesh, in our DFT code, 2 runs (95 to 96 atoms): 1,105 to 1,167 s each on 32 vCPUs (AMD EPYC).", "single points in PBEsol, RPBE, optB86b-vdW, in our DFT code, 2 runs (95 to 96 atoms): 333 to 343 s each on 8 vCPUs (AMD EPYC).", "relaxations of a reference crystal or molecule in each functional, in our DFT code, 4 runs (2 atoms): 5 to 14 s each on 8 vCPUs (AMD EPYC).", "a search for forms and paths with the learned potential PET-MAD-S 1.6, which only proposes structures (95 atoms): 178 s on 8 vCPUs (Intel Xeon).", "a stretch of the search for the lowest path, which is many r²SCAN relaxations and elastic bands, in our DFT code (95 atoms): 359 s on one H100.", "r²SCAN single points at the full cutoff, on the fine mesh with a search for lower electronic states, and on the coarse mesh, in our DFT code, 8 runs (95 to 96 atoms): 51 to 120 s each on one H100.", "single points in PBEsol, RPBE, optB86b-vdW, in our DFT code, 2 runs (95 to 96 atoms): 16 to 141 s each on one H100.", "a search for single sites' forms with the learned potential PET-MAD-S 1.6, which only proposes structures, 2 runs (95 to 96 atoms): 45 to 109 s each on 4 vCPUs (AMD EPYC).", "r²SCAN relaxations of one site, in our DFT code, 2 runs (95 to 96 atoms): 361 to 364 s each on 8 vCPUs (AMD EPYC, AMD EPYC 9755)."]}